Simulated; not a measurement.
{"formula": "K4IBr3", "space_group": "Cmmm", "property": "refractive index and optical absorption", "method": {"name": "r²SCAN+rVV10 by independent particles, moved to HSE06's gap, without excitons, local fields, phonons or spin–orbit coupling", "program": "dft", "known_error": "In our tests on 54 crystals with direct gaps over 1.2 eV, it missed the refractive index measured below the gap by 3% on average, while Abbe numbers were about a quarter too high, and absorption near the edge was often only half the measured."}, "notes": ["If p, d or f levels of I form a band edge, spin–orbit coupling mixes them, which can shrink the spread between polarisations.", "The onsets rest on HSE06's gap, which is too narrow in such halides, and leave out excitons, which lower a real edge and so take back part of that error. In our tests on five, that gap lay from 1.5 eV under the measured edge of absorption to 0.3 above it.", "The remaining notes are on the crystal's structure and ground state.", "The gap of a halide in r²SCAN+rVV10 is typically 25 to 35% too narrow, by our tests.", "With spin–orbit coupling a gap in r²SCAN+rVV10 is usually too narrow, so it needn't be nearer the real one than the gap without."], "caution": "Some of these results are doubtful; see the notes after them.", "values": {"refractive_index_at_long_wavelengths": 1.65, "electronic_permittivity": 2.71, "refractive_index_at_589_nm": 1.67, "birefringence_at_long_wavelengths": 0.001, "birefringence_at_589_nm": 0.001, "abbe_number": 34, "onset_of_direct_absorption_at_1_per_μm_eV": 5.27, "onset_above_band_gap_eV": 0.17, "onset_of_direct_absorption_at_10_per_μm_eV": 6.25, "direct_absorption_at_589_nm_per_μm": 0, "efficiency_of_an_ideal_solar_cell_0.5_μm_thick_by_direct_absorption_percent": 0.0}, "structure": {"cell": {"a": 9.424, "b": 13.326, "c": 4.71}, "sites": [["K", "4g", 0.2378, 0, 0], ["K", "4j", 0, 0.2441, 0.5], ["I", "2c", 0.5, 0, 0.5], ["Br", "2d", 0, 0, 0.5], ["Br", "4e", 0.25, 0.25, 0]], "relaxed_in": "r²SCAN+rVV10", "starting_structure": "a calculated one from the Alexandria database"}, "ground_state": {"method": "r²SCAN+rVV10", "program": "dft", "energy_above_hull_meV_per_atom": 8, "magnetic_order": "none"}, "notes_on_the_results": {"notes": ["Every transition is moved up by 0.53 eV, which makes the least direct gap 5.10 eV, as in HSE06. That is also its band gap.", "The transition across r²SCAN+rVV10's least direct gap, at Γ, is allowed: its Kane energy 2|p|²/m is 1.20 eV, as a mean over polarisations (0.00 along a, 0.00 along b and 3.6 along c).", "Some polarisation reaches 1 per μm at 5.14 eV, and at 5.32 eV all of them do, a spread of 0.18 eV. By axis, it is first reached at 5.32 eV along a, 5.28 eV along b and 5.14 eV along c.", "Up to 12 eV, the mean ε₂, smoothed by 0.1 eV, has peaks of 4.5 at 7.6 eV and 3.6 at 9.5 eV.", "Spin–orbit coupling, which is left out, narrows the least direct gap by 0.24 eV, and may move the onsets by as much."]}, "run_times": {"this_property": ["HSE06 single point with band energies (8 atoms, 16 k-points, bands at 1 k-point): 9 s on 16 vCPUs (Intel Xeon).", "r²SCAN+rVV10 single point with independent-particle optics (8 atoms, 54 k-points, 88 bands, k·p interpolation between the k-points): 42 s on 4 vCPUs (Intel Xeon).", "r²SCAN+rVV10 single point with independent-particle optics (8 atoms, 54 k-points, 1 k-point for the optics, 27 empty bands): 23 s on 4 vCPUs (Intel Xeon).", "Together these used 6.7 vCPU-minutes."]}}